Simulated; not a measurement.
{"material": "amorphous Si₃₄Nb₃₃Ta₂₈Pb₅ oxide", "nominal_atomic_percent": {"Nb": 10.14, "O": 69.28, "Pb": 1.54, "Si": 10.45, "Ta": 8.6}, "how_its_cells_were_made": "The learned potential PET-MAD-S 1.6 cooled 6 melts of about 98 atoms (starting temperature 3900 to 4500 K) at 87 to 98 K/ps, with its pressure corrected to DFT's, to 45% of their starting temperature, and then to 300 K in a few ps. VASP, in r²SCAN+rVV10 without spin, then relaxed each glass's atoms and volume at 0 K. Springs kept the hot anions from pairing. So fast a quench leaves more disorder than a real glass has, and the composition may really crystallise or unmix.", "cell": "Number 5 of 6. One cell's values scatter about the glass's.", "atoms_in_the_cell": {"Nb": 10, "O": 67, "Pb": 2, "Si": 10, "Ta": 8}, "structure": {"method": "A learned potential's quench, last relaxed in r²SCAN+rVV10 by our DFT code.", "cubic_cell_side_angstrom": 11.376, "positions_angstrom": {"Nb": [[1.24, 3.15, 4.95], [7.65, 1.54, 10.73], [7.6, 6.92, 5.32], [9.76, 8.28, 2.53], [5.52, 4.34, 6.29], [6.18, 9.55, 7.7], [8.08, 1.43, 2.75], [4.35, 4.43, 0.8], [1.42, 0.96, 2.78], [2.44, 6.32, 4.96]], "O": [[0.2, 5.98, 0.0], [2.72, 5.36, 0.78], [4.07, 5.4, 5.86], [3.79, 7.32, 10.71], [9.41, 6.77, 1.37], [0.94, 7.46, 4.56], [9.0, 4.13, 7.83], [9.11, 8.47, 8.67], [3.77, 0.56, 10.44], [0.45, 11.02, 1.93], [9.18, 1.83, 1.05], [0.21, 4.23, 8.17], [10.43, 1.95, 7.61], [7.61, 10.65, 8.12], [2.24, 3.0, 6.52], [10.57, 8.49, 6.45], [4.95, 10.69, 1.07], [11.04, 2.59, 10.66], [9.19, 1.24, 4.15], [1.34, 9.73, 5.78], [1.61, 6.01, 6.68], [1.62, 4.87, 4.15], [6.12, 1.38, 9.62], [4.46, 9.66, 4.0], [7.64, 10.68, 10.88], [4.0, 2.16, 8.32], [6.78, 1.12, 0.94], [8.83, 6.59, 6.85], [6.92, 8.26, 6.61], [6.98, 5.15, 5.35], [6.36, 8.48, 0.7], [3.53, 8.16, 5.67], [2.53, 10.02, 0.51], [0.05, 8.47, 1.68], [2.94, 1.04, 1.52], [4.45, 3.11, 10.77], [2.0, 5.78, 9.22], [5.62, 8.79, 9.31], [10.59, 9.36, 4.05], [6.05, 7.53, 4.34], [6.26, 4.34, 8.05], [7.63, 3.43, 10.41], [2.48, 11.16, 3.92], [0.31, 2.36, 1.91], [8.86, 7.28, 4.04], [5.21, 2.72, 5.65], [4.83, 10.28, 6.7], [7.07, 11.14, 2.94], [1.54, 1.43, 8.5], [3.62, 6.96, 3.52], [7.03, 2.72, 3.27], [11.07, 6.76, 8.34], [10.85, 3.73, 5.73], [9.19, 0.92, 9.83], [10.0, 4.25, 1.1], [9.2, 5.57, 10.32], [5.62, 5.74, 0.46], [10.16, 9.68, 10.94], [4.63, 3.73, 2.39], [2.93, 0.5, 6.44], [1.22, 8.32, 10.6], [6.8, 6.41, 9.56], [8.56, 9.44, 1.86], [2.49, 2.51, 3.7], [10.6, 10.85, 8.51], [0.44, 1.44, 4.54], [0.62, 0.05, 10.65]], "Pb": [[10.26, 0.24, 5.8], [4.79, 1.76, 3.55]], "Si": [[3.53, 11.27, 0.53], [10.55, 2.75, 0.84], [0.19, 8.74, 5.19], [2.71, 1.73, 7.44], [4.53, 8.07, 4.31], [10.42, 3.54, 7.27], [10.03, 5.67, 0.34], [0.87, 5.69, 8.05], [4.56, 1.82, 9.8], [9.9, 7.56, 7.58]], "Ta": [[3.17, 10.24, 5.43], [9.13, 10.19, 9.47], [5.64, 7.4, 10.72], [0.61, 9.78, 0.35], [7.84, 4.83, 9.17], [11.26, 1.17, 9.36], [6.79, 10.33, 1.2], [1.92, 6.61, 10.87]]}}, "density": {"method": "The volume that VASP's r²SCAN+rVV10 gave after the learned potential's quench.", "known_error": "It was 4% from the measured density (root mean square) in 45 oxide glasses and dense films.", "g_per_cm3": 4.67}, "thermal_conductivity": {"method": "Calculated by the harmonic theory of Allen and Feldman, in r²SCAN+rVV10 without spin, by our plane-wave PAW DFT code. That relaxed the cell's atoms again at its volume, to 0.003 eV/Å, and found its force constants by perturbation theory, at 500 eV and Γ. They were interpolated to 4×4×4 wavevectors, with the long-ranged forces of the Born charges. A mode's diffusivity sums its couplings to the others by the heat flux, and we gave that sum's delta function a Gaussian's standard deviation of 1.2 meV, which is four spacings of the lower half of the modes. The modes have Bose–Einstein statistics, and the structure is frozen at every temperature. Anharmonicity, the long free paths of sound waves, any electrons' heat and a film's interfaces are left out.", "known_error": "It usually reads low, and it failed its check on films. For about 55 bulk oxide glasses at room temperature, it gave a median 0.8 of the measured value, and 0.65 to 1.1 for eight in ten. About a quarter of those were measured as diffusivities, which we multiplied by our own heat capacities. For 19 oxide and nitride films the median was 0.8 too, but that range was 0.5 to 1.6, and it predicted the changes between one laboratory's films no better than assuming none. In–Zn and In–Ga–Zn oxides read 0.45 to 0.75, and no oxide of Hf or Zr could be checked. Other temperatures are nearly unchecked, and the cold values can be much lower still, as Si₃N₄'s was at 100 K.", "at_300_k_w_per_m_k": 0.621, "along_x_y_and_z_at_300_k_w_per_m_k": [0.686, 0.62, 0.558], "by_temperature_w_per_m_k": {"100 K": 0.333, "150 K": 0.445, "200 K": 0.521, "250 K": 0.578, "300 K": 0.621, "400 K": 0.681, "500 K": 0.718, "600 K": 0.742}}, "dielectric_response": {"method": "Perturbation theory in r²SCAN+rVV10 by our DFT code, on a shifted 2×2×2 mesh, with the ions' part from the harmonic modes at Γ. One soft mode can dominate that part in a cell.", "known_error": "These weren't themselves checked against measurements. In 356 oxide cells both constants were a median 2% above those of a method in VASP, whose static constant erred by about 25% against measured oxides. That one was 1.6 to 1.8 times too high for five of nine films with much La or Zr, and only 0.4 to 0.6 of the four highest measured constants, those of Nb₂O₅, SrTa₂O₆, LaLuO₃ and a bismuth borate.", "electronic_dielectric_constant": 3.56, "static_dielectric_constant": 12.1, "mean_born_charges_e": {"Nb": 5.46, "O": -2.24, "Pb": 3.41, "Si": 3.87, "Ta": 6.28}}, "run_times": ["r²SCAN+rVV10 relaxation, perturbation theory with a field and Allen–Feldman sums in our DFT code (97 atoms): 625 s on 16 vCPUs (AMD EPYC)."]}